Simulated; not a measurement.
{"formula": "YAl3(BO3)4", "space_group": "R32", "property": "the elastic constants, and the bulk, shear and Young's moduli, in HSE06", "method": {"name": "small strains in HSE06, starting from the crystal as relaxed in HSE06", "program": "dft", "run_in": "HSE06", "as_run": ["The DFT code strained the relaxed crystal in HSE06. Its stresses are corrected for a coarse k-mesh by runs of r²SCAN."], "by_quantity": ["bulk modulus: HSE06, Hill's mean"], "in_general": "The crystal is relaxed in HSE06, with D3 dispersion if its ground state is in HSE06+D3 or has layers, chains or molecules, and strained slightly along each independent direction, in its magnetic order. Each cell's atoms are relaxed on a coarse k-mesh, and r²SCAN's change of stress on a fine one corrects for that, except in magnetic, correlated or nearly gapless insulators. The moduli are Hill's means at 0 K. The DFT code relaxes the crystal and each strained cell's atoms, and gives the stresses. Our own scripts combine them and fit the constants."}, "notes": ["The DFT code strained the relaxed crystal in HSE06. Its stresses are corrected for a coarse k-mesh by runs of r²SCAN."], "values": {"bulk_modulus_in_HSE06_in_GPa": 204, "shear_modulus_in_HSE06_in_GPa": 91, "Young's_modulus_in_HSE06_in_GPa": 238}, "structure": {"cell": {"a": 9.27, "c": 7.234}, "sites": [["Y", "3a", 0, 0, 0], ["Al", "9d", 0.4444, 0, 0], ["B", "3b", 0, 0, 0.5], ["B", "9e", 0.5569, 0, 0.5], ["O", "9e", 0.1487, 0, 0.5], ["O", "9e", 0.4086, 0, 0.5], ["O", "18f", 0.0329, 0.8161, 0.1876]], "relaxed_in": "HSE06", "starting_structure": "a calculated one from the Materials Project"}, "notes_on_the_results": {"notes": ["Elastic constants in GPa (atoms relaxed under strains of about 1%, x along a and y in the plane of a and b): C₁₁ = 417, C₁₂ = 212, C₁₃ = 97.2, C₃₃ = 273, C₄₄ = 74.5, C₁₄ = 23.6.", "A polycrystal, by Hill's mean: bulk modulus 204 GPa, shear modulus 91.3 GPa, Young's modulus 238 GPa, Poisson's ratio 0.31.", "Held at the hybrid's lattice and not its own, and with its atoms relaxed, r²SCAN gives a bulk modulus of 207 GPa and a shear modulus of 91.3 GPa."]}, "run_times": {"this_calculation": ["r²SCAN relaxation in a fixed cell for the elastic constants, 5 runs (20 atoms, 100 k-points): from 14 s (4 steps) to 63 s (7 steps) on 16 vCPUs, summing to 3.2 min.", "HSE06 relaxation in a fixed cell for the elastic constants, 4 runs (20 atoms, 3×3×3 k-mesh, 4 steps): 95 s to 3.6 min each on 16 vCPUs, summing to 9.0 min.", "r²SCAN single point for the elastic constants, 8 runs (20 atoms): from 4 s (3×3×3 k-mesh) to 9 s (100 k-points) on 4 vCPUs (AMD EPYC), summing to 51 s.", "Together these used 3.3 vCPU-hours."]}}